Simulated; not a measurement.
{"formula": "CaY3Al2", "space_group": "Pmma", "property": "relaxed structure and formation energy", "method": {"name": "r²SCAN", "program": "dft", "known_error": "On alloys and other crystals with few anions or none in our tests, it missed measured formation enthalpies by 0.05 eV per atom and volumes by 1.5% on average. Its competing phases and elements may have used any of our builds. Put on one zero, their energies agreed within 0.13 meV per atom in nine of ten, but about one magnetic run in fifty ended in another state."}, "notes": ["A learned potential took the relaxation's first steps, and DFT finished it. No distortion of lower symmetry was looked for, except any that an order of spins or orbitals brings, so the crystal may be unstable against one.", "The hull is built from a list of measured and predicted phases of these elements, in the same method. Most of those were relaxed by a learned potential and then loosely by DFT, which in a few left the potential's cell as it was.", "In our tests the cohesive energies of 22 transition metals missed by 0.4 eV per atom on average, and a compound carries its elements' errors in proportion.", "The states at the Fermi level are averaged over about 0.1 eV.", "A label such as Y1 counts that element's sites, in the structure's order.", "The formation energy is relative to fcc Ca, hcp Y (ferromagnetic in r²SCAN, unlike the real metal; the moments lower that metal by about 40 meV per Y atom) and fcc Al.", "Our list of phases has no other structure of this formula, so none was compared."], "caution": "Some of these results are doubtful; see the notes after them.", "structure": {"cell": {"a": 6.702, "b": 5.283, "c": 9.161}, "sites": [["Ca", "2a", 0, 0, 0], ["Y", "2d", 0, 0.5, 0.5], ["Y", "2e", 0.25, 0, 0.3312], ["Y", "2f", 0.25, 0.5, 0.8342], ["Al", "2e", 0.25, 0, 0.6618], ["Al", "2f", 0.25, 0.5, 0.1716]], "relaxed_in": "r²SCAN", "before_relaxation": {"source": "a guess, made by putting other elements into a known structure and scaling its cell", "space_group": "Pmc2_1", "cell": {"a": 5.215, "b": 9.392, "c": 6.644}, "sites": [["Ca", "2a", 0, 0.0321, 0], ["Y", "2a", 0, 0.3276, 0.2993], ["Y", "2b", 0.5, 0.1689, 0.7249], ["Y", "2b", 0.5, 0.4618, 0.0193], ["Al", "2a", 0, 0.3427, 0.787], ["Al", "2b", 0.5, 0.1555, 0.2367]]}}, "values": {"formation_energy_eV_per_atom": -0.305, "energy_above_hull_meV_per_atom": 28, "cohesive_energy_eV_per_atom": 3.91, "band_gap_eV": 0.0, "states_at_fermi_level_per_eV_per_atom": 0.64, "unenhanced_sommerfeld_coefficient_mJ_per_K2_per_mol_of_atoms": 1.5, "density_g_per_cm3": 3.69, "volume_Å3_per_atom": 27.03, "magnetic_order": "antiferromagnetic", "kind_of_order_is_decided_in_this_method": false, "net_moment_μB_per_formula_unit": 0.0, "dimensions_of_bonding": 3, "is_polar": false, "nearest_neighbours_Å": {"Y–Al": 3.02, "Ca–Ca": 3.35, "Y–Y": 3.35}, "neighbours": {"Ca": "2 Ca at 3.35 Å, 6 Y (2 at 3.47 and 4 at 3.48 Å) and 6 Al (4 at 3.50 and 2 at 3.52 Å)", "Y1": "8 Y (2 at 3.35 and 6 at 3.49 Å) and 6 Al (2 at 3.44 and 4 at 3.46 Å)", "Y2": "5 Al (2 at 3.02, 1 at 3.03 and 2 at 3.35 Å), 2 Ca at 3.47 Å and 4 Y at 3.49 Å", "Y3": "5 Al (2 at 3.08, 1 at 3.09 and 2 at 3.35 Å), 4 Ca at 3.48 Å and 2 Y at 3.49 Å", "Al1": "9 Y at 3.03 to 3.46 Å and 2 Ca at 3.52 Å", "Al2": "7 Y at 3.02 to 3.44 Å and 4 Ca at 3.50 Å"}, "lowest_mixture_of_other_formulas": [{"formula": "Y3Al2", "space_group": "I4/mcm", "share_of_atoms": 0.833, "formation_energy_eV_per_atom": -0.4, "structure_is_by_analogy": true}, {"formula": "Ca", "share_of_atoms": 0.167}], "energy_above_that_mixture_meV_per_atom": 28}, "notes_on_the_results": {"notes": ["The crystal's relaxation began in space group Pmc2_1 with 12 atoms in the primitive cell, and ended within 0.03 Å of the higher symmetry of space group Pmma.", "The magnetic order is undecided, since the lowest states are too close to rank with confidence. DFT often gives a metal weak moments that the real one lacks, so this one's may not be real."]}, "run_times": {"relaxation_and_ground_state": ["The learned potential PET-MAD, first guess at the structure, which DFT may not use (12 atoms): 9 s on 4 vCPUs (AMD EPYC).", "r²SCAN single point, 6 runs (12 atoms): from 14 s (96 k-points, light settings) to 43 s (96 k-points, spin-polarised, light settings) on 4 vCPUs (AMD EPYC), summing to 3.2 min.", "r²SCAN single point, 13 runs (spin-polarised, light settings): from 13 s (12 atoms, 96 k-points) to 73 s (24 atoms, 48 k-points) on 16 vCPUs (AMD EPYC), summing to 6.9 min.", "r²SCAN relaxation, 13 runs: from 15 s (12 atoms, 120 k-points, 4 steps) to 82 s (24 atoms, 60 k-points, spin-polarised, 6 steps) on 16 vCPUs (AMD EPYC), summing to 7.7 min.", "r²SCAN single point with band energies (24 atoms, 140 k-points, bands at 102 k-points, spin-polarised): 2.2 min on 16 vCPUs (AMD EPYC).", "Together these used 4.7 vCPU-hours."]}}